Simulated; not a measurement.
{"title": "Selective deposition: a molecule's loss from a full layer of CF₃C₂H₄SH [3,3,3-trifluoropropanethiol] on amorphous Al₂O₃ with 7.2 OH per nm², by heat", "notation": "A star marks what is bound to the surface. Where an atom or a bond is called the face's, it may be the layer's.", "scope": "Only a few sorts of loss were searched, and “the by-product” is whatever leaves the layer. The molecule's going back as it came isn't among them. A step that takes a proton of the face's was tried only for a molecule with one nearby. No other isomer of what leaves was searched.", "series": [{"series": "Selective deposition: a molecule's loss from a layer of CF₃C₂H₄SH [3,3,3-trifluoropropanethiol] on each surface, by heat", "what_changes": "the surface"}, {"series": "Selective deposition: a molecule's loss from a layer of each inhibitor on amorphous Al₂O₃ with 7.2 OH per nm², by heat", "what_changes": "the inhibitor"}], "method": {"slab": "The slab was cut from a glass that the learned potential PET-MAD-S 1.6 quenched from the melt, and that r²SCAN+rVV10 relaxed to zero stress. Its lower part is held, and carries three split water molecules. That potential placed the water, and annealed the slab, and r²SCAN+rVV10 then chose among several forms. It carries a layer of C₃H₄SF₃ from CF₃C₂H₄SH, held by S–Al bonds, in place of some of the face's OH (CF₃C₂H₄SH + OH* → C₃H₄SF₃* + H₂O), with 3 in the cell, or 2.7 per nm². Learned potentials proposed that packing, and it's full by our own criterion. For each sort of loss up to three molecules were tried, from the half that the potential finds better held (or the nearest pairs, for a disulfide), and the easiest is given. A weaker one may go sooner, and the last ones later. For this record DFT relaxed all but the 52 held atoms of the slab's 138 (Al₃₆C₉H₂₃S₃O₅₈F₉), in a periodic cell of 10.36 by 10.70 Å at 90° (1.11 nm²) that is 30 Å high.", "dft": "Plane-wave PAW DFT, with a cutoff of 570 eV (around which the plane waves fade out), the Γ point alone, Gaussian smearing of 0.01 eV and a dipole correction. Each gas is one molecule in a box, at the same cutoff. Structures were converged on r²SCAN+rVV10's own forces, to 0.03 eV/Å unless a doubt says otherwise, by our optimiser, in which a learned potential only chooses the next point. Each energy is then a single point with a search for lower electronic states, magnetic ones included. The values in HSE06-D3(BJ), optB88-vdW, rev-vdW-DF2 and ωB97M-V are such single points on r²SCAN+rVV10's structures, and not those methods' own minima or saddles.", "search_for_reactions": "The sorts of reaction were chosen by rule, from the molecule's groups and the face's sites. Each was searched with the potential PET-MAD (PET-MAD-S 1.6, learned from r²SCAN without spin), with D3(BJ) added, from many conformers at a few sites of each kind, by climbing from half-made bonds and by driving them. DFT followed the likeliest paths of the likeliest sorts, going by their tops and by how firmly their products are held. A product is its own path's, and a lower one may lie at another site. A saddle has a negative curvature in DFT, and was followed down on both sides. No barrier was searched for between the layer and a path's own start. A lower path, or another reaction altogether, may exist.", "warnings": "The optimiser's points go through the program's interface for dynamics, which can warn of a trajectory's energy whenever the search jumps to an unrelated structure. A real change of electronic state at a given structure shows against its single point, and is then listed as a doubt.", "states": "All of these are r²SCAN+rVV10's, unless a key names another method. An atom's number is its place in the cell, and a bonded neighbour is any atom within about 1.3 times the sum of the covalent radii, which at a saddle can be a mere contact. Energies count from the surface before the step, with any arriving gas far away. An imaginary wavenumber is from DFT's curvature along a direction that the optimiser's model gave, so its size is a lower limit. A slab's gap and edges are those of the whole thin slab at its k-points, surface states and underside included, so they aren't the material's own. Where a molecule has no bound empty level, its LUMO is a state of its box. The dipole is the whole cell's, and is positive where its positive end is on top. Lists of vibrations hold the other atoms still, and so can give a smaller imaginary one. Positions are those of the molecule and the atoms that hold it, with the vacuum along +z."}, "known_errors": ["This method's transition states missed our check against measurements: r²SCAN+rVV10 put 18 of 19, mostly of small molecules on silicon and metals, lower against the gas than experiments do, and was off by 0.38 eV on average (76% of their mean size, or 3.7 decades in a rate at 250 °C), and rev-vdW-DF2 by 0.30 eV (59%). A second check judged r²SCAN+rVV10's mean errors by pass marks that we fixed beforehand. Its measurements are mostly of small molecules, and its desorptions mostly of weakly bound ones, near 200 K. The 55 free-energy barriers to desorption from metals were 22% off, mostly too high, which passes, but is no better than guessing one value for all (rev-vdW-DF2 was 30% off, mostly too low, and misses). Without Au and Ag r²SCAN+rVV10's error is 32%, which would miss. The 31 on bare oxides and graphite were 18% off, which passes (rev-vdW-DF2 was 29% off, and misses). The 20 prefactors of desorption were 1.5 decades off, mostly too high, which only just passes, but is no better than guessing one value for all. The 16 free-energy barriers to a first reaction on metals were 26% off, mostly too low, which misses (rev-vdW-DF2 was 26% off, mostly too low, and misses). The 14 free-energy barriers to a layer's decomposition on metals were 51% off, mostly too high, which misses, and is no better than guessing one value for all (rev-vdW-DF2 was 50% off, and misses). The worst was four times too high, in a perfect layer that left its fragments no free site, and 3 more layers gave no value. The 10 chances that a precursor reacts at a collision were 4.2 decades off, too high in 8, which misses, and is no better than guessing one value for all (rev-vdW-DF2 was 4.0 decades off, too high in 8, and misses). About half of those references are our estimates from the dose that saturates a face, whereas the calculation is for its best site. The 12 chances that H₂ or CH₄ reacts at a collision with a metal were 1.6 decades off, too high in 12, which passes (rev-vdW-DF2 was 1.0 decades off, too high in 10, and passes). The 43 full layers' densities were 27% off, which misses. On metals the outcome was right for 42 of 43 molecules that react on heating, and 18 of 27 that leave whole, which misses. Another 5 of its slowest cases hadn't ended. No rate was checked for a precursor of Mo, Ru or Hf, on a native oxide, or for any precursor on a layer.", "Outside the rates, energies are electronic ones, extrapolated to no smearing, with no zero-point, thermal or entropy terms and no spin–orbit coupling. They hold for this slab and coverage, and the slab's size wasn't varied for this case.", "The layer is one small, perfect patch, and its neighbours' rearranging adds noise to every energy. A molecule beside a gap, a step or an earlier loss may go much sooner. One that has made further bonds to the face or to its neighbours, which this layer leaves out, may go much later.", "These are calculated steps on ideal slabs, and no forecast of whether or where a film grows, even where the methods agree. A rule that we built on such steps called 22 of 50 published cases of selective deposition rightly (44%), where always saying “no selectivity” gets 25.", "The Al₂O₃ slab isn't in its lowest form. The values here count from the slab as it was prepared, unless they say otherwise."], "doubts": ["This is one patch of 1.1 nm² of one glass, whose sites differ from each other and from other patches'.", "Some of these results are doubtful; see the notes after them."], "reactions": [{"sort": "leaving with a proton of the face's", "equation": "C₃H₄F₃S* + H* → CF₃C₂H₄SH", "reacting_bonds": {"where_the_path's_search_began": "with the proton of an OH bonded to two Al, for the first molecule that was tried", "bonds_to_form": ["H104–S112"], "bonds_to_break": ["O69–H104"], "bonds_free_to_break_or_stay": ["S112–Al75"]}, "outcome": "One saddle was found on the path.", "values": [{"quantity": "energy of the highest saddle, from the surface before it", "eV": {"r²SCAN+rVV10": 0.24, "HSE06-D3(BJ)": 0.29, "optB88-vdW": 0.2, "rev-vdW-DF2": 0.19, "ωB97M-V": 0.36}, "agreement": "The slab's 5 methods with dispersion agree on the sign, and span 0.17 eV, or 71% of r²SCAN+rVV10's value."}, {"quantity": "reaction energy with all the products on the surface, from the surface before it", "eV": {"r²SCAN+rVV10": 0.21, "HSE06-D3(BJ)": 0.24, "optB88-vdW": 0.16, "rev-vdW-DF2": 0.17, "ωB97M-V": 0.22}, "agreement": "The slab's 5 methods with dispersion agree on the sign, and span 0.08 eV, or 38% of r²SCAN+rVV10's value."}, {"quantity": "reaction energy with the by-product in the gas, from the surface before it", "eV": {"r²SCAN+rVV10": 1.15, "HSE06-D3(BJ)": 1.15, "optB88-vdW": 1.33, "rev-vdW-DF2": 1.12, "ωB97M-V": 1.14}, "agreement": "The slab's 5 methods with dispersion agree on the sign, and span 0.21 eV, or 18% of r²SCAN+rVV10's value."}, {"quantity": "desorption energy of the by-product, which includes the surface's relaxation afterwards, with no barrier searched for", "eV": {"r²SCAN+rVV10": 0.94, "HSE06-D3(BJ)": 0.9, "optB88-vdW": 1.17, "rev-vdW-DF2": 0.95, "ωB97M-V": 0.92}, "agreement": "The slab's 5 methods with dispersion agree on the sign, and span 0.27 eV, or 29% of r²SCAN+rVV10's value."}], "states": [{"state": "the path's start", "is": "a minimum", "energy_eV": 0.0, "lengths_Å": {"H104–S112": 2.2, "O69–H104": 1.01, "S112–Al75": 2.29}}, {"state": "the saddle", "is": "a saddle", "energy_eV": 0.24, "lengths_Å": {"H104–S112": 1.54, "O69–H104": 1.42, "S112–Al75": 2.4}, "angles_deg": {"O69–H104–S112": 176, "Al75–S112–H104": 95}, "imaginary_wavenumber_per_cm": 440, "bonded_neighbours_Å": {"O69": "Al80 1.75, Al68 1.75", "Al75": "O90 1.77, O79 1.85, O77 1.86, O100 1.88, S112 2.40", "H104": "S112 1.54", "S112": "H104 1.54, C111 1.83, Al75 2.40"}, "bader_charges_e": {"O69": -1.6, "Al75": 2.56, "H104": 0.38, "S112": -0.53}, "gap_eV": {"r²SCAN+rVV10": 3.38, "HSE06-D3(BJ)": 4.12}, "dipole_e_Å": -0.68}, {"state": "the path's end", "is": "a minimum", "energy_eV": 0.21, "lengths_Å": {"H104–S112": 1.39, "O69–H104": 1.85, "S112–Al75": 2.46}, "bonded_neighbours_Å": {"O69": "Al80 1.72, Al68 1.73", "Al75": "O90 1.76, O79 1.84, O77 1.85, O100 1.87, S112 2.46", "H104": "S112 1.39", "S112": "H104 1.39, C111 1.83, Al75 2.46"}, "bader_charges_e": {"O69": -1.66, "Al75": 2.56, "H104": 0.2, "S112": -0.31}, "gap_eV": {"r²SCAN+rVV10": 3.42, "HSE06-D3(BJ)": 4.16}, "dipole_e_Å": -0.58}, {"state": "the surface after the step", "is": "a minimum", "bonded_neighbours_Å": {"O69": "Al80 1.69, Al68 1.70", "Al75": "O90 1.75, O77 1.83, O100 1.86, O79 1.87, O67 1.89"}, "bader_charges_e": {"O69": -1.69, "Al75": 2.59}, "gap_eV": {"r²SCAN+rVV10": 3.27, "HSE06-D3(BJ)": 4.0}, "band_edges_from_the_vacuum_eV": {"r²SCAN+rVV10": {"highest_filled": -6.08, "lowest_empty": -2.81}, "HSE06-D3(BJ)": {"highest_filled": -6.61, "lowest_empty": -2.61}}, "dipole_e_Å": -0.68, "other_bonds_since_the_reactants": "O67–Al75 formed"}, {"state": "the leaving gas", "is": "a molecule of C₃H₅SF₃", "lengths_Å": {"H104–S112": 1.34}, "bonded_neighbours_Å": {"H104": "S112 1.34", "S112": "H104 1.34, C111 1.82"}, "bader_charges_e": {"H104": -0.05, "S112": 0.03}, "homo_lumo_gap_eV": {"r²SCAN+rVV10": 5.53, "HSE06-D3(BJ)": 6.07}}], "vibrations_at_its_top": {"method": "r²SCAN+rVV10, harmonic, with imaginary wavenumbers written as negative", "moving_atoms": "C3H5F3O2S", "zero_point_energy_less_the_reactants_eV": -0.12, "wavenumbers_per_cm": [3123, 3093, 3055, 3038, 1478, 1462, 1380, 1325, 1294, 1240, 1231, 1221, 1134, 1083, 1048, 1024, 960, 843, 785, 772, 757, 738, 704, 634, 567, 549, 535, 392, 381, 363, 337, 289, 250, 209, 157, 135, 96, 74, 50, 41, 25, -347]}, "positions_Å": {"the saddle": "Al68 3.48 2.61 13.93; O69 2.75 3.79 15.01; Al75 -1.04 2.59 15.58; O77 -0.80 0.83 15.05; O79 0.09 2.90 14.16; Al80 2.32 5.34 14.34; O90 -1.65 4.23 15.37; O100 -2.56 1.77 16.34; H104 1.79 3.33 15.96; F106 -1.26 5.53 20.87; C107 -0.48 5.66 19.78; F108 -1.04 6.61 19.01; F109 0.71 6.15 20.19; C110 -0.33 4.35 19.05; C111 0.56 4.50 17.83; S112 0.83 2.86 17.06; H113 -1.34 4.03 18.77; H114 0.07 3.63 19.76; H115 1.54 4.88 18.11; H116 0.11 5.16 17.09", "the surface after the step": "O67 -2.77 2.83 13.41; Al68 3.45 2.64 13.86; O69 2.93 3.89 14.89; Al75 -1.68 2.56 14.93; O77 -1.06 0.83 14.83; O79 0.00 2.91 14.18; Al80 2.37 5.38 14.36; O90 -1.67 4.27 15.33; O100 -2.87 1.75 16.10"}}], "other_sorts_that_were_searched": [{"sort": "loss of an alkene", "equation": "C₃H₄F₃S* → C₃H₃F₃ + S* + H*", "outcome": "The potential ranked it behind those above, so DFT didn't follow it."}], "rates": {"about": "Rates are by transition-state theory, from each named method's energies on r²SCAN+rVV10's structures, with a value for each temperature. The spread is the range of the methods' logarithms. rev-vdW-DF2 and optB88-vdW are close kin, so their agreement shows little. Gases are ideal, with their translation, rigid rotation, symmetry number and spin. Calculated vibrations are r²SCAN+rVV10's harmonic ones, of the whole molecule and of the surface's light atoms that it engages. A small imaginary one counts as real, and any under 50 cm⁻¹ is raised to that. Every site is taken to cover 0.2 nm², to match the calculated one, to ignore its neighbours and to trap each molecule that strikes it while it's empty. Desorption follows from that by detailed balance. “At once” marks a constant over kT/h, about 10¹³ s⁻¹, where this theory fails and no spread is given. A reaction's rate is how fast an unreacted site is converted for good, if that were its only reaction. A layer's group that leaves as a molecule counts as lost only once it's in the gas. Tunnelling, other conformers and a weakly bound molecule's free gliding are left out, so the spread isn't the whole error. These are single steps on an ideal face, and not rates of growth.", "celsius": [150, 250, 350, 450], "reactions": [{"equation": "C₃H₄F₃S* + H* → CF₃C₂H₄SH", "vibrations": "calculated", "over_its_transition_state": {"log10_prefactor_per_second_at_250_C": 13.0, "arrhenius_activation_energy_eV_at_250_C": {"r²SCAN+rVV10": 0.14, "rev-vdW-DF2": 0.09, "optB88-vdW": 0.1, "HSE06-D3(BJ)": 0.19, "ωB97M-V": 0.25}, "log10_rate_constant_per_second": {"r²SCAN+rVV10": [11.3, 11.6, 11.8, 12.0], "rev-vdW-DF2": [11.9, 12.1, 12.2, 12.3], "optB88-vdW": [11.8, 12.0, 12.2, 12.3], "HSE06-D3(BJ)": [10.8, 11.2, 11.5, 11.7], "ωB97M-V": [9.9, 10.5, 10.9, 11.2], "spread": [2.0, 1.6, 1.3, 1.1]}}, "log10_reverse_rate_constant_per_second": {"r²SCAN+rVV10": ["at once", "at once", 13.0, 13.0], "rev-vdW-DF2": ["at once", "at once", "at once", 13.1], "optB88-vdW": ["at once", 13.0, 13.0, 13.0], "HSE06-D3(BJ)": ["at once", 12.9, 12.9, 12.9], "ωB97M-V": [11.9, 12.1, 12.2, 12.3], "spread": [null, null, null, 0.8]}, "desorption_of_its_by_product": {"log10_prefactor_per_second_at_250_C": 18.5, "arrhenius_activation_energy_eV_at_250_C": {"r²SCAN+rVV10": 0.84, "rev-vdW-DF2": 0.85, "optB88-vdW": 1.08, "HSE06-D3(BJ)": 0.81, "ωB97M-V": 0.82}, "log10_rate_constant_per_second": {"r²SCAN+rVV10": [8.4, 10.4, 11.6, 12.6], "rev-vdW-DF2": [8.3, 10.3, 11.6, 12.5], "optB88-vdW": [5.6, 8.1, 9.8, 10.9], "HSE06-D3(BJ)": [8.8, 10.7, 11.9, 12.8], "ωB97M-V": [8.7, 10.6, 11.8, 12.7], "spread": [3.2, 2.6, 2.1, 1.9]}}, "log10_rate_per_site_per_second": {"r²SCAN+rVV10": [6.6, 8.9, 10.4, 11.4], "rev-vdW-DF2": [6.9, 9.1, 10.6, 11.6], "optB88-vdW": [4.4, 7.1, 8.9, 10.2], "HSE06-D3(BJ)": [6.6, 8.9, 10.4, 11.3], "ωB97M-V": [6.7, 9.0, 10.4, 11.1], "spread": [2.5, 2.0, 1.7, 1.4]}}]}, "notes_on_the_results": {"doubts": ["The layer is crowded, in that its weakest molecule gains 0.3 eV less than a lone one in r²SCAN+rVV10. Any one molecule's loss can relieve that, so a fast loss may only thin the layer."]}, "run_times": ["r²SCAN+rVV10 relaxation, with the learned potential PET-MAD choosing the steps, 2 runs (126 to 138 atoms): 154 to 203 s each on 16 vCPUs (Intel Xeon).", "r²SCAN+rVV10 single point, with a search for lower electronic states, 7 runs (126 to 138 atoms): 47 to 109 s each on 16 vCPUs (AMD EPYC, Intel Xeon).", "search for the step's paths with the learned potential PET-MAD and D3(BJ), 2 runs (138 atoms): 1,033 to 4,412 s each on 32 vCPUs (Intel Xeon).", "r²SCAN+rVV10 search for saddles and their ends in the DFT code, with the learned potential PET-MAD choosing the steps (138 atoms): 757 s on 16 vCPUs (Intel Xeon).", "r²SCAN+rVV10 relaxation of a molecule in the DFT code, with the learned potential PET-MAD choosing the steps (12 atoms): 24 s on 8 vCPUs (AMD EPYC).", "r²SCAN+rVV10 single point of a molecule in the DFT code, with a search for lower electronic states (12 atoms): 136 s on 8 vCPUs (Intel Xeon).", "rev-vdW-DF2 single point of a molecule in the DFT code, with a search for lower electronic states (12 atoms): 26 s on 8 vCPUs (AMD EPYC).", "optB88-vdW single point of a molecule in the DFT code, with a search for lower electronic states (12 atoms): 24 s on 8 vCPUs (AMD EPYC).", "HSE06-D3(BJ) single point of a molecule in the DFT code, with a search for lower electronic states (12 atoms): 34 s on 8 vCPUs (AMD EPYC).", "ωB97M-V single point of a molecule in the DFT code, with a search for lower electronic states (12 atoms): 70 s on 8 vCPUs (AMD EPYC).", "rev-vdW-DF2 single point, with a search for lower electronic states (138 atoms): 51 s on 16 vCPUs (AMD EPYC).", "optB88-vdW single point, with a search for lower electronic states (138 atoms): 73 s on 16 vCPUs (Intel Xeon).", "HSE06-D3(BJ) single point, with a search for lower electronic states (138 atoms): 217 s on 16 vCPUs (AMD EPYC).", "ωB97M-V single point, with a search for lower electronic states (138 atoms): 1,363 s on 16 vCPUs (Intel Xeon).", "rev-vdW-DF2 single points on 3 structures in the DFT code, with a search for lower electronic states (138 atoms): 319 s on 16 vCPUs (Intel Xeon).", "optB88-vdW single points on 3 structures in the DFT code, with a search for lower electronic states (138 atoms): 232 s on 16 vCPUs (AMD EPYC).", "HSE06-D3(BJ) single points on 3 structures in the DFT code, with a search for lower electronic states (138 atoms): 581 s on 16 vCPUs (AMD EPYC).", "ωB97M-V single points on 3 structures in the DFT code, with a search for lower electronic states (138 atoms): 1,794 s on 16 vCPUs (AMD EPYC).", "r²SCAN+rVV10 force constants by finite differences in the DFT code, 5 runs (126 to 138 atoms): 60 to 2,147 s each on 16 vCPUs (AMD EPYC, Intel Xeon).", "r²SCAN+rVV10 force constants by finite differences in the DFT code (12 atoms): 586 s on 8 vCPUs (Intel Xeon)."]}